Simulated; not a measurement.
{"formula": "Ag2InGaSe4", "space_group": "I-4", "property": "doping limits", "method": {"name": "r²SCAN+rVV10 supercells of the charged native defects, at one k-point, corrected for their size, and set against HSE06's band edges", "program": "VASP 6.6.1, with our DFT code for the band edges and the permittivity, and pydefect 0.10.1 for the correction", "known_error": "Where two crystals' limits differed by 0.75 eV or more, the one with the lower value had reached the higher measured carrier density in 26 of 26 p-type pairs, mostly against three oxides, and 36 of 47 n-type ones, and in wide gaps the limits can be too hopeful by 0.7 eV or more."}, "notes": ["The limits are from vacancies of Ag, In, Ga and Se; interstitial Ag, In, Ga and Se; the antisites Se on Ag, Se on Ga, Se on In, Ag on Se, Ga on Se, Ga on Ag, In on Se, In on Ag, Ag on Ga, Ag on In, Ga on In and In on Ga. Net charges are in brackets, with any spin. With its electrons paired, each is taken at its usual charges, or, if it has none, at growing charges of both signs, up to one that is too great for it, and beyond 4 only as far as its ions' full charges lead. Unpaired electrons are tried where one of those states has a level for them. A listed state needn't be the defect's stable one anywhere in the gap, and at a high charge may include carriers that the host traps beside it. The supercell has 48 atoms, and its images lie 11.1 Å apart. There, at one mean-value k-point, away from Γ, VASP relaxed 92 defect structures with PBEsol, and then, with r²SCAN+rVV10, each defect's best at each charge that it held. A relaxation stops, often at its first step in the second functional, once it is predicted to gain under 4 meV more in the first or 8 meV in the second, and that gain is counted. One that runs out of steps may have up to 50 meV left. The size correction (after Kumagai and Oba) uses a static permittivity of 10.7 to 11.0 by axis.", "A limit is the Fermi level at which the first of these native defects costs nothing, and says nothing of whether a dopant dissolves or is shallow.", "The remaining notes are on the crystal's structure and ground state.", "r²SCAN+rVV10 puts Cu's and Ag's filled d levels too high, so such a compound's gap is typically 0.6 to 1.1 eV too narrow, and can close."], "values": {"host_band_gap_eV": 1.18, "p_type_limit_above_valence_band_eV": 0.0, "n_type_limit_below_conduction_band_eV": 0.12, "growth_for_these_limits": "the best for each doping"}, "structure": {"cell": {"a": 6.048, "c": 11.377}, "sites": [["Ag", "2a", 0, 0, 0], ["Ag", "2c", 0, 0.5, 0.25], ["In", "2b", 0, 0, 0.5], ["Ga", "2d", 0, 0.5, 0.75], ["Se", "8g", 0.2316, 0.2643, 0.6312]], "relaxed_in": "r²SCAN+rVV10", "starting_structure": "a calculated one from the Materials Project"}, "ground_state": {"method": "r²SCAN+rVV10", "program": "our DFT code", "energy_above_hull_meV_per_atom": 1, "magnetic_order": "none"}, "notes_on_the_results": {"notes": ["Aligned by the mean electrostatic potential, HSE06's valence-band top lies 0.35 eV below r²SCAN+rVV10's, and its conduction-band bottom 0.25 eV above r²SCAN+rVV10's, whose gap is 0.58 eV with the supercell's settings. The chemical potentials are bounded by the crystal's competing phases, calculated in our DFT code with r²SCAN+rVV10 at 0 K. Any lower form of its own formula is ignored.", "p-type limit: 0.00 eV, counted from the valence-band top into the gap. With the Fermi level there, In on Ag (2+) costs nothing. By HSE06's edges that is too near the edge to tell whether p-type doping is hindered. This is in the growth that favours p-type doping most, with chemical potentials, counted from the elements at 0 K, of −0.16 eV for Ag, −1.73 eV for In, −1.80 eV for Ga and −0.05 eV for Se, in equilibrium with solid AgGaSe₂ from the Materials Project, solid AgInSe₂ from the Materials Project, solid AgSe₂ (structure by analogy) and solid Ag₉GaSe₆ from the Materials Project. The limit depends on how stable solid AgSe₂ really is, for which only a predicted structure was used.", "In that growth, with the Fermi level at the valence-band top, the formation energies, in the order in which the donors would pin it, are 0.00 eV for In on Ag (2+), 0.25 eV for Ga on Ag (2+), 0.38 eV for interstitial Ag (+), 1.96 eV for interstitial In (3+), 2.10 eV for interstitial Ga (3+), 2.31 eV for Se on Ag (3+), 1.64 eV for the Se vacancy (2+), 1.86 eV for interstitial In (2+, spin 1/2), 1.00 eV for Se on Ag (+), 3.01 eV for In on Se (3+), 2.25 eV for interstitial Ga (2+, spin 1/2), 1.13 eV for In on Ag (+, spin 1/2), 3.51 eV for Ga on Se (3+), 1.25 eV for Se on Ga (+), 1.27 eV for Se on In (+), 1.59 eV for Ga on Ag (+, spin 1/2), 3.18 eV for In on Se (2+, spin 1/2), 1.99 eV for Ag on Se (+), 4.01 eV for Ga on Se (2+, spin 1/2), 2.14 eV for interstitial In (+), 2.33 eV for interstitial Ga (+), 2.97 eV for the Se vacancy (+, spin 1/2), 3.23 eV for In on Se (+) and 3.60 eV for Ga on Se (+). Where a defect costs more at a greater charge, by these energies it never takes that charge with the Fermi level in the gap. In on Ag (2+) has 4 Se at 2.61 Å, where Ag had 4 Se at 2.63 Å.", "n-type limit: 0.12 eV, counted from the conduction-band bottom into the gap. With the Fermi level there, the Ag vacancy (−) costs nothing. By HSE06's edges that is too near the edge to tell whether n-type doping is hindered. This is in the growth that favours n-type doping most, with chemical potentials, counted from the elements at 0 K, of 0.00 eV for Ag, −1.25 eV for In, −1.31 eV for Ga and −0.37 eV for Se, in equilibrium with elemental Ag, solid AgGaSe₂ from the Materials Project, solid AgInSe₂ from the Materials Project and solid Ag₉GaSe₆ from the Materials Project.", "In that growth, with the Fermi level at the conduction-band bottom, the formation energies, in the order in which the acceptors would pin it, are −0.12 eV for the Ag vacancy (−), 0.48 eV for Ag on In (2−), 0.68 eV for Ag on Ga (2−), 1.30 eV for the In vacancy (3−), 1.36 eV for the Ga vacancy (3−), 1.36 eV for the In vacancy (2−, spin 1/2), 1.36 eV for the Ga vacancy (2−, spin 1/2), 0.69 eV for Ag on In (−, spin 1/2), 0.82 eV for Ag on Ga (−, spin 1/2), 2.14 eV for the Se vacancy (2−), 2.88 eV for interstitial Se (2−), 4.80 eV for Ga on Se (3−), 1.80 eV for the Se vacancy (−, spin 1/2), 4.27 eV for Ga on Se (2−, spin 1/2), 4.59 eV for In on Se (2−, spin 1/2), 2.50 eV for interstitial Se (−, spin 1/2), 2.61 eV for Ag on Se (−), 3.48 eV for Ga on Se (−) and 3.52 eV for In on Se (−). Where a defect costs more at a greater charge, by these energies it never takes that charge with the Fermi level in the gap. For a lower form of interstitial Se (2−) and In on Se (3−) there is only a rough estimate from PBEsol, by which each would pin the Fermi level later. Around the Ag vacancy (−), its 4 nearest Se (at first 2.65 Å away) move about 0.2 Å inwards.", "Se on Ag (2+), Se on Ga (3+), Se on Ga (2+), Se on In (3+), Se on In (2+), Ag on Se (3+), Ag on Se (2+), Ga on Se (5+), Ga on Se (4+), In on Se (5+) and In on Se (4+) are left out, since each doesn't hold that charge here, and takes electrons from the valence band or from distant atoms. Ag on Se (3−), Ag on Se (2−), Ga on In (2−), Ga on In (−), In on Ga (2−) and In on Ga (−) are left out, since each doesn't hold that charge here, and gives electrons to the conduction band or to distant atoms. Whether a defect holds a charge was tested only in PBEsol or r²SCAN, so a state that is left out might be held with the Fermi level between r²SCAN's band edge and HSE06's. Both limits lie beyond r²SCAN's own band edges, so such a state could pin the Fermi level sooner. A hole or an electron in a wide orbital that is made of a band's own states is taken to move with that band's edge from r²SCAN to HSE06. The formation energies above include that change, which is 0.25 eV for the Se vacancy (+, spin 1/2), 0.35 eV for Ga on Se (2+, spin 1/2), 0.25 eV for Ga on Ag (+, spin 1/2) and 0.25 eV for In on Se (2−, spin 1/2)."]}, "run_times": {"this_property": ["Our DFT code, r²SCAN single point, 2 runs (8 atoms): 7 s (4×4×4 k-mesh) and 19 s (200 k-points) on 4 vCPUs (AMD EPYC).", "Our DFT code, r²SCAN single point with band energies, 2 runs (8 atoms, 5×5×5 k-mesh): 12 s (bands at 3 k-points) and 23 s (bands at 97 k-points) on 4 vCPUs (AMD EPYC).", "Our DFT code, HSE06 single point (8 atoms, 75 k-points): 30 s on 16 vCPUs (AMD EPYC).", "Our DFT code, r²SCAN single point with band energies (8 atoms, 5×5×5 k-mesh, bands at 4 k-points): 10 s on 4 vCPUs (AMD EPYC).", "Our DFT code, r²SCAN DFPT Γ-point phonons, permittivity and Born charges with their ground state (8 atoms, 200 k-points, further k-points of its own for the field's response): 5.1 min on 4 vCPUs (Intel Xeon 6975P-C).", "pydefect, finite-size charge corrections, 137 runs: 2 to 4 s each on 4 vCPUs, summing to 6.2 min.", "Its runs, timed or not, include those on the perfect crystal, and any on an element, but not those behind its hull of competing phases."]}}